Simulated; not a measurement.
{"formula": "CsMgRuCl6", "space_group": "P312", "property": "refractive index and optical absorption", "method": {"name": "r²SCAN+rVV10 by independent particles, moved to HSE06's gap, without excitons, local fields, phonons or spin–orbit coupling", "program": "dft", "known_error": "We have no test on magnets, and in our tests on 54 other crystals with direct gaps over 1.2 eV, it missed the refractive index measured below the gap by 3% on average."}, "notes": ["The onsets share the error of HSE06's gap. In our one test on a magnet of a 4d or 5d metal HSE06's gap was about 2 eV wider than the measured one, and in 44 magnetic insulators of 3d metals it missed by 0.7 eV on average.", "The remaining notes are on the crystal's structure and ground state.", "Without a U, the gap in r²SCAN+rVV10 of a compound with moments on an open d shell can be several times too narrow.", "r²SCAN+rVV10 can choose the wrong magnetic order, or give one to a crystal that really has none."], "caution": "Some of these results are doubtful; see the notes after them.", "structure": {"cell": {"a": 6.266, "c": 7.839}, "sites": [["Cs", "1a", 0, 0, 0], ["Mg", "1d", "1/3", "2/3", 0.5], ["Ru", "1f", "2/3", "1/3", 0.5], ["Cl", "6l", 0.3713, 0.0142, 0.3239]], "relaxed_in": "r²SCAN+rVV10", "starting_structure": "a calculated one from the Alexandria database"}, "values": {"refractive_index_at_long_wavelengths": 1.75, "electronic_permittivity": 3.07, "refractive_index_at_589_nm": 1.82, "refractive_index_at_589_nm_by_polarisation": {"across c": 1.84, "along c": 1.79}, "birefringence_at_long_wavelengths": 0.027, "birefringence_at_589_nm": 0.078, "abbe_number": null, "onset_of_direct_absorption_at_1_per_μm_eV": 2.2, "onset_above_band_gap_eV": 0.02, "onset_of_direct_absorption_at_10_per_μm_eV": 4.2, "direct_absorption_at_589_nm_per_μm": 0, "efficiency_of_an_ideal_solar_cell_0.5_μm_thick_by_direct_absorption_percent": 8.8}, "ground_state": {"method": "r²SCAN+rVV10", "program": "dft", "energy_above_hull_meV_per_atom": 52, "magnetic_order": "antiferromagnetic", "kind_of_order_is_decided_in_this_method": false}, "notes_on_the_results": {"notes": ["Every transition is moved up by 1.49 eV, which makes the least direct gap 2.18 eV, as in HSE06. That is also its band gap, to within 0.02 eV.", "The transition across r²SCAN+rVV10's least direct gap is forbidden or nearly so: its Kane energy 2|p|²/m is under 0.01 eV. No transition at that point up to 3.0 eV higher has a mean Kane energy of 1 eV.", "Some polarisation reaches 1 per μm at 2.19 eV, but from 2.81 to 3.27 eV none does, and only at 3.96 eV do they all. By axis, it is first reached at 2.19 eV across c and 3.93 eV along c. In between, the strongest absorption falls back to 0.00 per μm, at 2.96 eV.", "Up to 9 eV, the mean ε₂, smoothed by 0.1 eV, has peaks of 0.80 at 4.3 eV, 1.1 at 4.8 eV, 3.4 at 6.2 eV and 3.1 at 7.5 eV.", "The mean index rises by 0.0461 from 656 to 486 nm, for an Abbe number of 17.9, which doesn't count, since the crystal absorbs at or near those wavelengths.", "Sunlight (AM1.5G) offers 11.1 mA/cm² above the band gap of 2.17 eV, of which a film 500 nm thick on a mirror, with no reflection at its front, absorbs 5.1. With only the radiative loss of a perfect absorber with that gap, a film's efficiency would be 8.8%. That is as uncertain as the absorption near the edge.", "The shift exceeds the gap that it corrects, so the strength of the absorption near the edge is uncertain. Where that absorption is strong, the index is uncertain too, even at long wavelengths. In a magnet one shift for all transitions is crude, and those within an ion's own shell, which colour many such crystals, are missing. Its magnetic order, with its orbitals, has less symmetry than the given structure, and so adds to any difference between polarisations. Domains, or warmth, would average that part out.", "The order of its spins splits polarisations that the given structure makes alike, so the spread of the onsets is unsure, and the birefringence may owe something to that order.", "A weaker band lies below the main absorption, and the onset at 1 per μm may be either's.", "The remaining notes are on the crystal's structure and ground state.", "The magnetic order is undecided, since the lowest states are too close to rank with confidence.", "In its magnetic order, a distortion strains the crystal by up to 0.3% and shifts atoms by up to 0.03 Å, which is averaged out in the structure that is given.", "The ground state leaves out spin–orbit coupling, which is strong on Ru, and can change or remove the moments, and with them the order and any gap."]}, "run_times": {"this_property": ["HSE06 single point with band energies (36 atoms, 9 k-points, bands at 6 k-points, spin-polarised): 5.5 min on 32 vCPUs (Intel Xeon).", "r²SCAN+rVV10 single point with independent-particle optics (36 atoms, 48 k-points, 360 bands, k·p interpolation between the k-points, spin-polarised): 4.1 min on 16 vCPUs (Intel Xeon).", "r²SCAN+rVV10 single point with independent-particle optics (36 atoms, 48 k-points, 1 k-point for the optics, 76 empty bands, spin-polarised): 5.1 min on 16 vCPUs (Intel Xeon).", "Together these used 5.4 vCPU-hours."]}}